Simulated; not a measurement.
{"material": "amorphous Hf₀.₈Sr₀.₂O₁.₈ on 4H-SiC", "family": "amorphous insulators on GaN and silicon carbide", "design": {"channel": "4H-SiC", "host": "Hf", "guest": "Sr", "share": 0.2, "nitrogen": 0}, "what": "one cell of amorphous Hf₀.₈Sr₀.₂O₁.₈", "formula": "Hf28Sr7O63", "method": "Quenched from the melt with the learned potential PET-MAD, which also gave the vibrations, and relaxed with its cell in r²SCAN (our DFT code). The gap with vibrations is from one snapshot, so its difference from the gap at rest is noisy. A gap is at Γ. It passes over one filled level for every 20 anions, and up to as many empty ones that are spread over fewer than ten atoms. The optical permittivity is from r²SCAN in VASP.", "check_against_measurements": {"summary": "Barriers for holes were compared with 18 photoemission values from three groups, mostly of simple oxides on GaN. A change of insulator within one group's values was 0.63 eV off, against 1.03 eV for predicting no change, but among the metal oxides alone it was hardly better than predicting no change. Barriers for electrons failed the same check (1.6 eV off, no better than no change), and oxynitrides, the interface's own dipole and the other properties are unchecked.", "properties": {"barrier for holes": {"bar": "missed, with an error in a change of 0.63 eV, where 0.5 was allowed and predicting no change gives 1.03", "least_change_taken_as_resolved": "0.65 eV"}}, "failed": {"barrier for electrons": "an error in a change of 1.63 eV, against a bar of 0.50 and 1.60 for predicting no change"}}, "known_limit": "Against 12 measured cases on GaN and SiC, ten of this method's conduction edges were within about 0.8 eV, as often high as low. MgO's was about 3 eV too low, and that of an oxide of Al and Ti 1.5 eV too high. So a change in the barrier for electrons between insulators was no better than predicting none.", "caveats": ["By our own rule, a cell is partly crystallised if its cations' strongest Bragg peak is over half a perfect crystal's. Glassy ones have 0.15 to 0.4 of it, and some lie between.", "The hybrid's gaps of these glasses can miss those of real films by about 2 eV either way. Silica's is 9.9 eV against a measured 8.9 (Afanas'ev and Stesmans, 2000), and MgO's barriers on GaN are 2.3 eV for holes and 0.1 for electrons, against a measured 1.2 and 2.8 (Supardan and colleagues, 2019)."], "quench_ps": 13.8, "partly_crystallised": false, "density_g_cm3": 7.72, "optical_permittivity_zz": 3.71, "gap_ev": {"r2scan": 4.238, "hse06": 5.304, "dielectric_dependent_pbe0": 6.24, "dielectric_dependent_pbe0_with_vibrations": 6.066}, "cations": {"Hf": {"anions_around": 5.929, "median_bond_angstrom": 2.082}, "Sr": {"anions_around": 7.143, "median_bond_angstrom": 2.648}}, "largest_force_left_ev_angstrom": 0.019, "structure_from_learned_potential": {"lattice_angstrom": [[11.28, 0.0, 0.0], [0.0, 11.28, 0.0], [0.0, 0.0, 11.28]], "sites_fractional": [["O", 0.2329, 0.5204, 0.4617], ["O", 0.0298, 0.8886, 0.2927], ["O", 0.4481, 0.1784, 0.1], ["O", 0.0309, 0.1478, 0.9773], ["Hf", 0.0515, 0.2344, 0.5749], ["Sr", 0.3973, 0.2978, 0.5322], ["O", 0.4436, 0.2334, 0.3339], ["Hf", 0.3113, 0.7933, 0.0566], ["Hf", 0.6901, 0.9543, 0.7706], ["O", 0.056, 0.0553, 0.5322], ["O", 0.4147, 0.3982, 0.7579], ["Hf", 0.2773, 0.2992, 0.7931], ["O", 0.4461, 0.8097, 0.945], ["O", 0.4174, 0.4442, 0.2068], ["O", 0.6833, 0.8252, 0.8963], ["Hf", 0.563, 0.3766, 0.3167], ["O", 0.0229, 0.415, 0.5796], ["O", 0.9793, 0.8507, 0.5321], ["Hf", 0.5809, 0.9039, 0.0215], ["Sr", 0.0818, 0.4582, 0.0329], ["O", 0.9709, 0.3715, 0.8552], ["O", 0.3709, 0.6594, 0.671], ["Hf", 0.2351, 0.6874, 0.5516], ["O", 0.5531, 0.3496, 0.9946], ["Hf", 0.8257, 0.7022, 0.8647], ["Hf", 0.495, 0.8196, 0.2913], ["Sr", 0.5746, 0.5942, 0.0755], ["O", 0.8571, 0.5817, 0.711], ["Hf", 0.1019, 0.1784, 0.2674], ["O", 0.2952, 0.1236, 0.8325], ["O", 0.2422, 0.3026, 0.975], ["O", 0.2298, 0.1329, 0.1501], ["O", 0.3874, 0.6937, 0.1886], ["Hf", 0.9133, 0.6936, 0.5734], ["Hf", 0.0794, 0.4458, 0.3732], ["Hf", 0.0726, 0.7946, 0.9266], ["Sr", 0.6739, 0.4042, 0.8327], ["O", 0.7199, 0.5828, 0.926], ["Hf", 0.3419, 0.5688, 0.3227], ["O", 0.1633, 0.5533, 0.2487], ["O", 0.6662, 0.0263, 0.124], ["Sr", 0.3351, 0.912, 0.7619], ["Hf", 0.9026, 0.1994, 0.8634], ["Hf", 0.3285, 0.5723, 0.822], ["Hf", 0.1336, 0.9253, 0.4395], ["O", 0.2443, 0.7126, 0.8922], ["O", 0.6803, 0.3298, 0.4433], ["O", 0.6578, 0.5218, 0.2599], ["O", 0.9335, 0.134, 0.2471], ["O", 0.8449, 0.0282, 0.8219], ["O", 0.0967, 0.3417, 0.2108], ["O", 0.2091, 0.9287, 0.9839], ["O", 0.0048, 0.6293, 0.8811], ["O", 0.4128, 0.9265, 0.1518], ["O", 0.8895, 0.2265, 0.4873], ["Hf", 0.9548, 0.9733, 0.6747], ["Hf", 0.6034, 0.9913, 0.4931], ["O", 0.5629, 0.8974, 0.6479], ["O", 0.5589, 0.1493, 0.5767], ["Hf", 0.7311, 0.2052, 0.5722], ["O", 0.7633, 0.0247, 0.6086], ["O", 0.3846, 0.5204, 0.9792], ["O", 0.4632, 0.9807, 0.3733], ["O", 0.1893, 0.4684, 0.8028], ["O", 0.2412, 0.864, 0.5742], ["O", 0.071, 0.8954, 0.7804], ["O", 0.6375, 0.8364, 0.4017], ["O", 0.8977, 0.4092, 0.3204], ["O", 0.7687, 0.6397, 0.4829], ["O", 0.5935, 0.0436, 0.8973], ["O", 0.9095, 0.8113, 0.9801], ["O", 0.1369, 0.7366, 0.0974], ["O", 0.7186, 0.0908, 0.3899], ["O", 0.9895, 0.6089, 0.4117], ["O", 0.4661, 0.4762, 0.4275], ["O", 0.2273, 0.0553, 0.3525], ["Hf", 0.014, 0.4975, 0.7395], ["Hf", 0.8141, 0.5675, 0.3289], ["O", 0.7674, 0.2466, 0.9659], ["O", 0.8286, 0.8121, 0.707], ["O", 0.781, 0.2651, 0.7235], ["O", 0.4167, 0.7084, 0.414], ["Hf", 0.6304, 0.1842, 0.0517], ["O", 0.6163, 0.7915, 0.1593], ["Hf", 0.3947, 0.3527, 0.059], ["Hf", 0.381, 0.0909, 0.2528], ["Sr", 0.8114, 0.9157, 0.2468], ["Hf", 0.0595, 0.7171, 0.259], ["O", 0.1889, 0.7505, 0.3846], ["O", 0.1335, 0.2741, 0.4161], ["O", 0.0849, 0.6472, 0.6383], ["O", 0.2188, 0.2614, 0.6378], ["Hf", 0.1952, 0.107, 0.9795], ["O", 0.0074, 0.1479, 0.7237], ["O", 0.6756, 0.2706, 0.2057], ["Sr", 0.5697, 0.6848, 0.5576], ["Hf", 0.8103, 0.2339, 0.3224], ["O", 0.8841, 0.6854, 0.2203]]}, "structure_after_r2scan": {"lattice_angstrom": [[11.136, -0.241, 0.068], [-0.241, 11.139, -0.071], [0.068, -0.071, 11.483]], "sites_fractional": [["O", 0.2227, 0.5349, 0.4629], ["O", 0.0247, 0.8943, 0.2889], ["O", 0.4518, 0.1801, 0.0985], ["O", 0.0306, 0.1381, 0.9653], ["Hf", 0.0539, 0.2475, 0.5758], ["Sr", 0.3423, 0.1344, 0.5223], ["O", 0.433, 0.2187, 0.3394], ["Hf", 0.313, 0.7782, 0.058], ["Hf", 0.6879, 0.9351, 0.7589], ["O", 0.0815, 0.0651, 0.547], ["O", 0.4378, 0.432, 0.7828], ["Hf", 0.2937, 0.3198, 0.7823], ["O", 0.4559, 0.7523, 0.9504], ["O", 0.4096, 0.4306, 0.2213], ["O", 0.692, 0.8215, 0.8982], ["Hf", 0.5481, 0.3688, 0.3452], ["O", 0.0225, 0.425, 0.584], ["O", 0.9749, 0.8602, 0.5349], ["Hf", 0.5757, 0.8988, 0.0078], ["Sr", 0.1047, 0.4782, 0.0288], ["O", 0.9813, 0.3768, 0.8533], ["O", 0.3667, 0.6796, 0.6795], ["Hf", 0.2435, 0.7048, 0.55], ["O", 0.5526, 0.3688, 0.0103], ["Hf", 0.8321, 0.7039, 0.8701], ["Hf", 0.4969, 0.8162, 0.2858], ["Sr", 0.5815, 0.5905, 0.0882], ["O", 0.8614, 0.5822, 0.7189], ["Hf", 0.103, 0.1861, 0.2546], ["O", 0.297, 0.1351, 0.8113], ["O", 0.2468, 0.3006, 0.9604], ["O", 0.2298, 0.1348, 0.1367], ["O", 0.3875, 0.6879, 0.1947], ["Hf", 0.9129, 0.6945, 0.5799], ["Hf", 0.0749, 0.453, 0.3747], ["Hf", 0.08, 0.8094, 0.9293], ["Sr", 0.6688, 0.4119, 0.833], ["O", 0.7288, 0.5829, 0.9387], ["Hf", 0.3397, 0.564, 0.3291], ["O", 0.1607, 0.5619, 0.2525], ["O", 0.669, 0.0367, 0.0847], ["Sr", 0.3583, 0.9134, 0.7623], ["Hf", 0.8992, 0.2051, 0.864], ["Hf", 0.3513, 0.594, 0.8369], ["Hf", 0.1224, 0.9298, 0.4376], ["O", 0.2381, 0.7168, 0.8955], ["O", 0.6752, 0.323, 0.458], ["O", 0.6478, 0.5176, 0.2772], ["O", 0.9309, 0.1406, 0.242], ["O", 0.8357, 0.0329, 0.8171], ["O", 0.1026, 0.3491, 0.2027], ["O", 0.2298, 0.9315, 0.9793], ["O", 0.0101, 0.6406, 0.8825], ["O", 0.4162, 0.9194, 0.1383], ["O", 0.8857, 0.2219, 0.4974], ["Hf", 0.9589, 0.9821, 0.6787], ["Hf", 0.6171, 0.9703, 0.4862], ["O", 0.572, 0.8685, 0.6349], ["O", 0.5521, 0.1182, 0.5764], ["Hf", 0.7223, 0.1995, 0.5809], ["O", 0.7657, 0.0182, 0.6035], ["O", 0.3518, 0.5234, 0.0037], ["O", 0.4672, 0.9772, 0.3623], ["O", 0.2057, 0.4837, 0.7999], ["O", 0.2545, 0.8885, 0.5648], ["O", 0.072, 0.9102, 0.7862], ["O", 0.6343, 0.816, 0.3945], ["O", 0.894, 0.4095, 0.3276], ["O", 0.7669, 0.6314, 0.4945], ["O", 0.5503, 0.9942, 0.8599], ["O", 0.915, 0.8208, 0.9905], ["O", 0.136, 0.7396, 0.1008], ["O", 0.7187, 0.0825, 0.3859], ["O", 0.9849, 0.6142, 0.4132], ["O", 0.4589, 0.4818, 0.4395], ["O", 0.2256, 0.0592, 0.3436], ["Hf", 0.0256, 0.5087, 0.7432], ["Hf", 0.8085, 0.5665, 0.3379], ["O", 0.7663, 0.2623, 0.9672], ["O", 0.8332, 0.8112, 0.7112], ["O", 0.7678, 0.2618, 0.7303], ["O", 0.4046, 0.7126, 0.4181], ["Hf", 0.6363, 0.2107, 0.0725], ["O", 0.6212, 0.8002, 0.1532], ["Hf", 0.3871, 0.3564, 0.0657], ["Hf", 0.3787, 0.0829, 0.2374], ["Sr", 0.8289, 0.9129, 0.187], ["Hf", 0.056, 0.7197, 0.2621], ["O", 0.1776, 0.7632, 0.3902], ["O", 0.1197, 0.2763, 0.409], ["O", 0.0875, 0.6619, 0.6369], ["O", 0.2289, 0.2824, 0.6298], ["Hf", 0.1995, 0.1115, 0.9619], ["O", 1.0, 0.1626, 0.7206], ["O", 0.6764, 0.2759, 0.2252], ["Sr", 0.5591, 0.6582, 0.5497], ["Hf", 0.8124, 0.2311, 0.3351], ["O", 0.8801, 0.6802, 0.2225]]}, "run_times": ["r²SCAN and HSE06 on the channel's crystal in our DFT code (8 atoms): 8 s on 16 vCPUs (Intel Xeon).", "melt, quench and vibrations of the glass with PET-MAD, 6 runs (98 atoms): 1,876 to 2,606 s each on 4 vCPUs (AMD EPYC).", "r²SCAN relaxation of the glass in our DFT code, 6 runs (98 atoms): 123 to 429 s each on 16 vCPUs (AMD EPYC, Intel Xeon).", "levels of the glass in our DFT code, once with HSE06 and twice with dielectric-dependent PBE0, 6 runs (98 atoms): 647 to 1,351 s each on 16 vCPUs (AMD EPYC, Intel Xeon).", "melt and quench of the insulator on the channel with PET-MAD, 10 runs (278 atoms): 771 to 1,670 s each on 16 vCPUs (AMD EPYC, Intel Xeon).", "r²SCAN relaxation of the stack in our DFT code, 10 runs (374 atoms): 268 to 513 s each on 16 vCPUs (AMD EPYC, Intel Xeon)."]}